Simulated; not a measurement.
{"formula": "AgCuGa2Se4", "space_group": "I-4", "property": "point defect", "of": {"defect": "Cu vacancy"}, "method": {"name": "r²SCAN supercell at one k-point, searched from several starting structures in PBEsol, corrected for its size, and set against HSE06's band edges", "program": "VASP 6.6.1, with our DFT code for the band edges and the permittivity, and pydefect 0.10.1 for the correction"}, "notes": ["Charges from +1 to −1 were calculated, in a supercell of 48 atoms whose images lie 10.7 Å apart. There, at one mean-value k-point, away from Γ, VASP relaxed six defect structures with PBEsol, and then, with r²SCAN, the best at each charge that the defect held. A relaxation stops, often at its first step in the second functional, once it is predicted to gain under 4 meV more in the first or 8 meV in the second, and that gain is counted. One that runs out of steps may have up to 50 meV left. The size correction (after Kumagai and Oba) uses a static permittivity of 11.4 to 11.9 by axis.", "The remaining notes are on the crystal's structure and ground state.", "r²SCAN puts Cu's and Ag's filled d levels too high, so such a compound's gap is typically 0.6 to 1.1 eV too narrow, and can close."], "structure": {"cell": {"a": 5.785, "c": 11.144}, "sites": [["Ag", "2a", 0, 0, 0], ["Cu", "2c", 0, 0.5, 0.25], ["Ga", "2b", 0, 0, 0.5], ["Ga", "2d", 0, 0.5, 0.75], ["Se", "8g", 0.2352, 0.2361, 0.3682]], "relaxed_in": "r²SCAN", "starting_structure": "a calculated one from the Materials Project"}, "values": {"host_band_gap_eV": 1.31, "stable_charges": [0, -1], "transition_levels": [{"charges": "0/-1", "above_valence_band_eV": 0.05, "below_conduction_band_eV": 1.26, "kind": "shallow acceptor"}], "formation_energy_with_fermi_level_at_valence_band_top_eV": {"0": 0.39, "-1": 0.43}, "formation_energy_with_fermi_level_in_mid_gap_eV": -0.22, "growth_for_these_energies": {"favours_the_defect": "most", "chemical_potentials_from_elements_at_0_K_eV": {"Cu": -0.54}, "in_equilibrium_with": ["the phases into which the crystal would decompose, in its place", "elemental Se", "solid CuGaSe₂ from the Materials Project", "solid Ga₂Se₃ from the Materials Project"]}, "opposite_growth": {"chemical_potentials_from_elements_at_0_K_eV": {"Cu": -0.13}, "in_equilibrium_with": ["the phases into which the crystal would decompose, in its place", "elemental Ag", "solid AgGaSe₂ from the Materials Project", "solid CuGaSe₂ from the Materials Project"], "adds_to_formation_energy_eV": 0.41}}, "ground_state": {"method": "r²SCAN", "program": "our DFT code", "energy_above_hull_meV_per_atom": 11, "magnetic_order": "none"}, "notes_on_the_results": {"notes": ["Aligned by the mean electrostatic potential, HSE06's valence-band top lies 0.52 eV below r²SCAN's, and its conduction-band bottom 0.22 eV above r²SCAN's, whose gap is 0.56 eV with the supercell's settings. Unless it is said below, a deep level stays put while those edges move, so its depth changes by that edge's shift.", "The level (0/−1) is shallow: no deeper state of its hole was found by a search that began in PBEsol, and a hydrogen-like model with a calculated band mass of 0.49 free-electron masses binds it by roughly 0.05 eV.", "At a charge of −1, its 4 nearest Se (at first 2.43 Å away) move about 0.1 Å inwards.", "These energies put the crystal 11 meV per atom above its competing phases of other formulas, which is within the functional's error, so it is taken as level with them, which narrows the chemical potentials' range or fixes them.", "With the Fermi level less than 0.87 eV below the conduction-band bottom its energy is below zero, so it would form until it had pushed the Fermi level back."], "on_the_method": {"known_error": "This sort of defect wasn't checked systematically, but donors' levels deeper than 0.1 eV were 0.4 eV from measured ones on average, and anion vacancies' 0.6 eV; formation energies were 0.5 eV off for Schottky and Frenkel pairs, nearly all in halides, and a like calculation of neutral oxygen vacancies was 0.8 eV off."}}, "run_times": {"this_property": ["Our DFT code, r²SCAN single point (8 atoms, 4×4×4 k-mesh): 13 s on 4 vCPUs (Intel Xeon).", "Our DFT code, HSE06 single point with band energies (8 atoms, 75 k-points, bands at 1 k-point): 63 s on 16 vCPUs (Intel Xeon).", "Our DFT code, r²SCAN single point with band energies (8 atoms, 5×5×5 k-mesh, bands at 4 k-points): 13 s on 4 vCPUs (Intel Xeon).", "Our DFT code, r²SCAN DFPT Γ-point phonons, permittivity and Born charges with their ground state (8 atoms, 200 k-points, further k-points of its own for the field's response): 2.5 min on 16 vCPUs (AMD EPYC).", "pydefect, finite-size charge corrections, 5 runs: 1 to 2 s each on 4 vCPUs (AMD EPYC), summing to 9 s.", "Its runs, timed or not, include those on the perfect crystal, and any on an element, but not those behind its hull of competing phases."]}}